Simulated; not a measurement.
{"formula": "Cs2(OH)At", "space_group": "P2_1/m", "property": "relaxed structure and formation energy", "method": {"name": "r²SCAN+rVV10", "program": "our DFT code", "known_error": "On compounds with a large volume per atom in our tests, it missed measured formation enthalpies by 0.06 eV per atom and volumes by 1.7% on average."}, "notes": ["A learned potential took the relaxation's first steps, and DFT finished it. No distortion of lower symmetry was looked for, except any that an order of spins or orbitals brings, so the crystal may be unstable against one.", "The values with spin–orbit coupling rest on a further run, with no atom moved. All the others leave it out. In our tests on six compounds, our DFT code and VASP differed by 0.01 eV per atom on average in the coupling's effect on the formation energy.", "The hull is built from a list of measured and predicted phases of these elements, in the same method. Most of those were relaxed by a learned potential and then loosely by DFT, which in a few left the potential's cell as it was.", "The formation energy leaves out zero-point energy, which matters with so much hydrogen.", "A label such as Cs1 counts that element's sites, in the structure's order.", "Our list of phases has no other structure of this formula, so none was compared.", "Nearly all the compounds of At from which the hull is built are copies of like elements' compounds, so a missing competing phase is likelier than usual.", "Spin–orbit coupling, left out unless a result names it, is strong in At. In our r²SCAN tests it raised four astatides' formation energies by 0.2 eV per At atom, lowered KAtF₄'s by as much, and narrowed the astatides' gaps by up to 0.9 eV.", "Astatine has no stable isotope, so this crystal is radioactive.", "The gap in r²SCAN+rVV10 is typically 20 to 30% too narrow, by our tests.", "With spin–orbit coupling a gap in r²SCAN+rVV10 is usually too narrow, so it needn't be nearer the real one than the gap without."], "values": {"formation_energy_eV_per_atom": -1.502, "energy_above_hull_meV_per_atom": 23, "band_gap_eV": 3.35, "gap_is_direct": false, "least_direct_gap_eV": 3.37, "density_g_per_cm3": 4.71, "volume_Å3_per_atom": 34.72, "magnetic_order": "none", "formation_energy_with_spin_orbit_eV_per_atom": -1.46, "band_gap_with_spin_orbit_eV": 2.84, "least_direct_gap_with_spin_orbit_eV": 2.84, "dimensions_of_bonding": 3, "is_polar": false, "nearest_neighbours_Å": {"O–H": 0.97, "Cs–O": 2.83, "H–At": 3.51}, "neighbours": {"Cs1": "2 O at 3.07 Å (99° apart) and 4 At (1 at 3.94, 2 at 3.95 and 1 at 3.96 Å) [CsO₂At₄ octahedron, angles 73 to 99°]", "Cs2": "3 O (1 at 2.83 and 2 at 3.10 Å), 3 At (2 at 3.98 and 1 at 4.00 Å) and 1 Cs at 4.02 Å", "O": "1 H at 0.97 Å and 5 Cs (1 at 2.83, 2 at 3.07 and 2 at 3.10 Å)", "H": "1 O at 0.97 Å", "At": "2 H at 3.51 Å (84° apart) and 7 Cs at 3.94 to 4.00 Å"}, "lowest_mixture_of_other_formulas": [{"formula": "CsOH", "space_group": "Cmc2_1", "share_of_atoms": 0.6, "formation_energy_eV_per_atom": -1.466, "structure_is_from": "the Materials Project"}, {"formula": "CsAt", "space_group": "Pm-3m", "share_of_atoms": 0.4, "formation_energy_eV_per_atom": -1.614, "structure_is_by_analogy": true}], "energy_above_that_mixture_meV_per_atom": 23}, "structure": {"cell": {"a": 7.803, "b": 4.682, "c": 10.081, "beta": 109.5}, "sites": [["Cs", "2e", 0.1917, 0.25, 0.3639], ["Cs", "2e", 0.2053, 0.25, 0.9688], ["O", "2e", 0.8231, 0.25, 0.8373], ["H", "2e", 0.6917, 0.25, 0.8006], ["At", "2e", 0.6635, 0.25, 0.3015]], "relaxed_in": "r²SCAN+rVV10", "before_relaxation": {"source": "a guess, made by putting other elements into another crystal's structure, with its cell estimated from like compounds, by learned potentials and a fit to DFT's volumes", "space_group": "P2_1/m", "cell": {"a": 8.025, "b": 4.762, "c": 10.251, "beta": 108.99}, "sites": [["Cs", "2e", 0.1827, 0.25, 0.3559], ["Cs", "2e", 0.205, 0.25, 0.9697], ["O", "2e", 0.8342, 0.25, 0.8418], ["H", "2e", 0.7072, 0.25, 0.8055], ["At", "2e", 0.6544, 0.25, 0.3045]]}}, "notes_on_the_results": {"notes": ["The formation energy is relative to bcc Cs, O₂ molecules, H₂ molecules and solid At₂ (a calculated form, as the solid has never been made).", "The relaxed crystal is itself among the listed phases, one built by analogy with a form of Cs₂OHI.", "No moments survive from a start with parallel spins.", "The band gap is indirect, from the zone-boundary point k = (0.5, 0, 0) to Γ. The least direct gap lies at Γ. Here k is in the reciprocal axes of the conventional cell."]}, "run_times": {"relaxation_and_ground_state": ["The learned potential PET-MAD, first guess at the structure, which DFT may not use (10 atoms): 10 s on 4 vCPUs (Intel Xeon).", "Our DFT code, r²SCAN+rVV10 single point, 2 runs (10 atoms): 24 s (18 k-points) and 92 s (32 k-points, spin-polarised) on 4 vCPUs (Intel Xeon).", "Our DFT code, r²SCAN+rVV10 single point (10 atoms, 120 k-points): 11 s on 16 vCPUs (Intel Xeon).", "Our DFT code, r²SCAN+rVV10 relaxation (10 atoms, 32 k-points, 22 steps): 2.4 min on 16 vCPUs (Intel Xeon).", "Our DFT code, r²SCAN+rVV10 single point with band energies (10 atoms, 32 k-points, bands at 71 k-points): 16 s on 16 vCPUs (Intel Xeon).", "Our DFT code, r²SCAN+rVV10 single point with band energies (10 atoms, 32 k-points, bands at 20 k-points): 38 s on 4 vCPUs (Intel Xeon).", "Our DFT code, r²SCAN+rVV10+SOC single point with band energies, 2 runs (10 atoms, 18 k-points): 53 s (bands at 13 k-points) and 5.3 min (with a search for the band edges over many further k-points) on 16 vCPUs (Intel Xeon).", "Together these used 2.6 vCPU-hours."]}}